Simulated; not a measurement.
{"formula": "BaPtGeO6", "space_group": "P312", "property": "phonon spectrum", "method": {"name": "harmonic phonons by finite displacements in r²SCAN", "program": "The DFT code for the forces and phonopy 4.13 for the interpolation, with our own scripts for the force constants and sums", "known_error": "In our tests on crystals that r²SCAN makes magnetic metals, the highest optical frequency at Γ, without any longitudinal shift, was typically 4% from the measured one and at worst 19% (12 crystals), but it gave a stable ferromagnet (hcp Co) a large imaginary mode in two programs."}, "notes": ["The force constants are from frozen waves at 4 distinct wavevectors, on a superlattice that is at least 10 Å across.", "The sums over the modes are given whether or not the crystal survives to each temperature, and leave out anharmonicity, thermal expansion and the spins' part.", "The k-points can move a metal's low modes far: in our tests a denser mesh raised one by half in one metal, and made a large imaginary one real in another.", "The spectrum is that of this magnetic state, and weak moments that the real metal lacks could hide an instability.", "An instability that the Fermi surface causes between the calculated wavevectors could be missed, as could a weak one to a uniform strain.", "The Debye temperature is that of a Debye spectrum with the same mean frequency, and can lie far from the usual one, which rests on the sound waves.", "The dispersion's lines are in the reciprocal axes of the conventional cell, and run from Γ up to the wave that doubles the primitive cell. A point with * is interpolated, which is least sure for the lowest branches, and can make a real mode imaginary. Without the LO–TO splitting, its longitudinal modes may be too low at ζ = 0, and any interpolated point is less sure.", "The values leave out spin–orbit coupling.", "The remaining notes are on the crystal's structure and ground state.", "The magnetic orders were compared without spin–orbit coupling, which is strong on Pt, and can change which is lowest.", "r²SCAN can choose the wrong magnetic order, or give one to a crystal that really has none."], "caution": "Some of these results are doubtful; see the notes after them.", "structure": {"cell": {"a": 5.116, "c": 5.823}, "sites": [["Ba", "1a", 0, 0, 0], ["Pt", "1d", "1/3", "2/3", 0.5], ["Ge", "1f", "2/3", "1/3", 0.5], ["O", "6l", 0.3864, 0.0074, 0.6849]], "relaxed_in": "r²SCAN", "starting_structure": "a calculated one from the Alexandria database"}, "values": {"has_imaginary_modes": false, "highest_frequency_cm-1": 686, "optical_frequencies_at_gamma_cm-1": [85, 85, 114, 174, 212, 212, 223, 246, 281, 281, 298, 298, 434, 434, 497, 497, 517, 558, 558, 626, 648, 652, 652, 686], "frequencies_at_zone_boundary_cm-1": {"L": [39, 67, 75, 101, 103, 128, 171, 213, 223, 229, 231, 246, 265, 318, 335, 430, 462, 489, 530, 531, 547, 585, 614, 630, 652, 657, 666], "A": [50, 50, 73, 73, 86, 112, 177, 205, 205, 206, 254, 282, 282, 301, 301, 434, 434, 504, 504, 529, 564, 564, 624, 645, 645, 656, 685], "M": [51, 56, 80, 97, 105, 123, 171, 216, 220, 227, 235, 252, 265, 315, 333, 431, 458, 490, 530, 538, 560, 564, 611, 631, 652, 657, 672]}, "dispersion_cm-1": {"(ζ, 0, 0)": {"ζ = 0": [0, 0, 0, 85, 85, 114, 174, 212, 212, 223, 246, 281, 281, 298, 298, 434, 434, 497, 497, 517, 558, 558, 626, 648, 652, 652, 686], "ζ = 1/4*": [39, 54, 76, 76, 109, 116, 155, 214, 215, 233, 234, 266, 276, 308, 317, 433, 443, 502, 515, 516, 560, 560, 630, 630, 652, 652, 681], "ζ = 1/2": [51, 56, 80, 97, 105, 123, 171, 216, 220, 227, 235, 252, 265, 315, 333, 431, 458, 490, 530, 538, 560, 564, 611, 631, 652, 657, 672]}, "(ζ, ζ, 0)": {"ζ = 0": [0, 0, 0, 85, 85, 114, 174, 212, 212, 223, 246, 281, 281, 298, 298, 434, 434, 497, 497, 517, 558, 558, 626, 648, 652, 652, 686], "ζ = 1/3*": [65, 71, 94, 103, 111, 111, 173, 194, 213, 231, 252, 257, 270, 301, 340, 426, 468, 492, 516, 544, 564, 578, 586, 634, 661, 661, 664], "ζ = 1/2": [51, 56, 80, 97, 105, 123, 171, 216, 220, 227, 235, 252, 265, 315, 333, 431, 458, 490, 530, 538, 560, 564, 611, 631, 652, 657, 672]}, "(0, 0, ζ)": {"ζ = 0": [0, 0, 0, 85, 85, 114, 174, 212, 212, 223, 246, 281, 281, 298, 298, 434, 434, 497, 497, 517, 558, 558, 626, 648, 652, 652, 686], "ζ = 1/4*": [32, 32, 60, 80, 81, 114, 175, 208, 210, 214, 251, 281, 281, 300, 300, 433, 434, 498, 502, 523, 559, 562, 625, 649, 649, 651, 686], "ζ = 1/2": [50, 50, 73, 73, 86, 112, 177, 205, 205, 206, 254, 282, 282, 301, 301, 434, 434, 504, 504, 529, 564, 564, 624, 645, 645, 656, 685]}}, "density_of_states": {"bin_width_cm-1": 40, "percent_of_modes": [0, 10, 8, 5, 3, 13, 8, 5, 3, 0, 4, 3, 7, 7, 5, 6, 11, 1]}, "mean_frequency_cm-1": 352, "mean_frequency_by_element_cm-1": {"Ba": 87, "Pt": 197, "Ge": 242, "O": 441}, "debye_temperature_of_the_mean_frequency_K": 676, "widest_gap_cm-1": 83, "branch_groups": [{"branches": 7, "range_cm-1": [0, 177], "kinetic_energy_percent": {"Ba": 42, "Pt": 28, "O": 15, "Ge": 15}}, {"branches": 6, "range_cm-1": [191, 282], "kinetic_energy_percent": {"O": 70, "Ge": 21}}, {"branches": 2, "range_cm-1": [298, 343], "kinetic_energy_percent": {"O": 70, "Ge": 22}}, {"branches": 2, "range_cm-1": [426, 473], "kinetic_energy_percent": {"O": 98}}, {"branches": 10, "range_cm-1": [489, 686], "kinetic_energy_percent": {"O": 94}}], "zero_point_energy_meV_per_atom": 65.5, "vibrational_free_energy_meV_per_atom": {"50 K": 65, "100 K": 63, "200 K": 52, "298 K": 34, "600 K": -58, "1000 K": -236}, "vibrational_entropy_J_per_K_mol_atoms": {"50 K": 2.2, "100 K": 6.4, "200 K": 14.5, "298 K": 21.3, "600 K": 36.3, "1000 K": 48.4}, "isochoric_heat_capacity_J_per_K_mol_atoms": {"50 K": 4.0, "100 K": 8.5, "200 K": 15.1, "298 K": 19.0, "600 K": 23.1, "1000 K": 24.2}, "isochoric_specific_heat_at_298_K_J_per_g_K": 0.342, "mean_on_site_force_constant_N_per_m": {"Ba": 72, "Pt": 750, "Ge": 321, "O": 214}, "rms_displacement_along_one_axis_at_298_K_Å": {"Ba": 0.097, "Pt": 0.068, "Ge": 0.076, "O": 0.094}, "rms_displacement_along_one_axis_at_0_K_Å": {"Ba": 0.04, "Pt": 0.028, "Ge": 0.037, "O": 0.057}, "rms_displacement_by_axis_at_298_K_Å": {"Ba": {"c": 0.078, "perpendicular to c": 0.106}, "Pt": {"c": 0.075, "perpendicular to c": 0.064}, "Ge": {"c": 0.088, "perpendicular to c": 0.07}, "O": {"c": 0.097, "perpendicular to c": 0.093}}}, "ground_state": {"method": "r²SCAN", "program": "dft", "energy_above_hull_meV_per_atom": 101, "magnetic_order": "antiferromagnetic"}, "notes_on_the_results": {"notes": ["With so small a gap the electrons are smeared by 0.15 eV, as a metal's are, which can put some of them across it.", "The band gap in r²SCAN is too small for Born charges, so the LO–TO splitting is left out near Γ, and the top of each band of modes may be too low. So may the highest frequency, and any gap between the bands may be too wide or not be real.", "The zone's boundary is listed only where a wave doubles the cell. The softest mode there has 34% of its kinetic energy on Ba, 31% on Pt, 22% on O and 12% on Ge, and moves the atoms mostly perpendicular to c. O moves furthest.", "It's calculated as a metal, without LO–TO splitting, so if the real crystal has a gap, the top of each band of modes may be too low.", "The forces are those of its calculated antiferromagnetic order at 0 K.", "The remaining notes are on the crystal's structure and ground state.", "Without a U, the gap in r²SCAN of a compound with moments on an open d shell can be several times too narrow.", "By the formula's charges, its Pt has four 5d electrons, and in an octahedron spin–orbit coupling usually leaves such an ion with no moment (J = 0). So the real crystal may well have no moments on Pt, and no order of them. In our tests K₂OsBr₆ and Ba₂YIrO₆ kept their moments even with the coupling, though both are really non-magnetic (Warzanowski et al., doi:10.1103/PhysRevB.108.125120, 2023; and Hammerath et al., arXiv:1707.06027, 2017)."]}, "run_times": {"this_property": ["r²SCAN single point, 47 runs (spin-polarised): from 18 s (18 atoms, 324 k-points) to 2.6 min (36 atoms, 162 k-points) on 16 vCPUs, summing to 59 min.", "phonopy, phonon spectrum and thermal properties from given force constants (9 atoms): 2 s on 4 vCPUs (AMD EPYC).", "phonopy, phonon density of states from given force constants (9 atoms): 3 s on 4 vCPUs (AMD EPYC).", "phonopy, phonon dispersion from given force constants (9 atoms): 2 s on 4 vCPUs (AMD EPYC).", "Together these used 16 vCPU-hours."]}}